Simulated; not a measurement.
{"formula": "MoSeS", "space_group": "P-6m2", "property": "point defect", "of": {"defect": "N on S's site"}, "method": {"name": "r²SCAN+rVV10 supercell at one k-point, searched from several starting structures in PBEsol, corrected for its size, and set against HSE06's band edges", "program": "VASP 6.6.1, with our DFT code for the band edges and the permittivity, and pydefect 0.10.1 for the correction", "known_error": "Twenty-four acceptors' levels were 0.26 eV from measured ones on average, and mostly too deep; formation energies were 0.5 eV off for Schottky and Frenkel pairs, nearly all in halides, and a like calculation of neutral oxygen vacancies was 0.8 eV off."}, "notes": ["Charges from +1 to −1 were calculated, in a supercell of 54 atoms whose images lie 9.7 Å apart. There, at one mean-value k-point, away from Γ, VASP relaxed seven defect structures with PBEsol, and then, with r²SCAN+rVV10, the best at each charge that the defect held. A relaxation stops, often at its first step in the second functional, once it is predicted to gain under 4 meV more in the first or 8 meV in the second, and that gain is counted. One that runs out of steps may have up to 50 meV left. The size correction (after Kumagai and Oba) uses a static permittivity of 6.4 to 15.8 by axis.", "N₂ is taken as no richer than at 1000 K and 1 bar, and all else is at 0 K.", "Only the nearest neighbours are listed, so longer bonds may be left out."], "caution": "Some of these results are doubtful; see the notes after them.", "values": {"host_band_gap_eV": 0.99, "stable_charges": [0, -1], "further_charges_may_be_stable": true, "transition_levels": [{"charges": "0/-1", "above_valence_band_eV": null, "below_conduction_band_eV": null}], "formation_energy_with_fermi_level_at_valence_band_top_eV": {"0": null, "-1": 1.89}, "formation_energy_with_fermi_level_in_mid_gap_eV": 1.4, "growth_for_these_energies": {"favours_the_defect": "most", "chemical_potentials_from_elements_at_0_K_eV": {"N": -1.03, "S": -1.38}, "in_equilibrium_with": ["the phases into which the crystal would decompose, in its place", "N₂ gas at 1000 K and 1 bar", "solid MoS₂ from the Materials Project", "solid Mo₅N₆ (structure by analogy)"]}}, "structure": {"cell": {"a": 3.237, "c": 12.766}, "sites": [["Mo", "1a", 0, 0, 0], ["Mo", "1d", "1/3", "2/3", 0.5], ["Se", "2g", 0, 0, 0.3683], ["S", "2h", "1/3", "2/3", 0.1204]], "relaxed_in": "r²SCAN+rVV10", "starting_structure": "a calculated one from the Alexandria database"}, "ground_state": {"method": "r²SCAN+rVV10", "program": "our DFT code", "energy_above_hull_meV_per_atom": 13, "magnetic_order": "none"}, "notes_on_the_results": {"notes": ["Aligned by the mean electrostatic potential, HSE06's valence-band top lies 0.25 eV below r²SCAN+rVV10's, and its conduction-band bottom 0.06 eV above r²SCAN+rVV10's, whose gap is 0.67 eV with the supercell's settings. Unless it is said below, a deep level stays put while those edges move, so its depth changes by that edge's shift.", "The level (0/−1) isn't settled: at a charge of 0, the search for a trapped hole found only one that has at most a quarter of its orbital on any one atom, and whose depth this method can't give. It isn't known whether the defect can turn positive.", "At a charge of −1, it has 3 Mo at 2.03 Å, where S had 3 Mo at 2.42 Å, and lies 0.5 Å off the site.", "These energies put the crystal 13 meV per atom above its competing phases of other formulas, which is within the functional's error, so it is taken as level with them, which narrows the chemical potentials' range or fixes them.", "These further numbers aren't settled. At a charge of 0 the search for a trapped hole found one that is bound by 0.38 eV, but only 12% of it lies on its leading atom. The distortion that traps the hole costs 0.07 eV, so that its light would peak at 0.54 eV.", "These numbers aren't settled, and are only for information. With the Fermi level at the valence-band top, the formation energy came out at 1.81 eV or less at a charge of 0. A bound isn't a run's energy, but that of the next charge with a weakly bound carrier added.", "The remaining notes are on the crystal's structure and ground state.", "At its size, the gap in r²SCAN+rVV10 is typically 20 to 40% too narrow, by our tests, and can be under half the real one."]}, "run_times": {"this_property": ["Our DFT code, r²SCAN single point, 2 runs (6 atoms): 5 s (98 k-points) and 7 s (432 k-points) on 4 vCPUs (AMD EPYC).", "Our DFT code, r²SCAN single point with band energies, 3 runs (6 atoms): from 6 s (300 k-points, bands at 13 k-points) to 13 s (300 k-points, bands at 124 k-points) on 4 vCPUs (AMD EPYC), summing to 30 s.", "Our DFT code, HSE06 single point with band energies (6 atoms, 243 k-points, bands at 2 k-points): 40 s on 16 vCPUs (AMD EPYC).", "Our DFT code, HSE06 single point (6 atoms, 243 k-points): 28 s on 16 vCPUs (AMD EPYC).", "Our DFT code, r²SCAN DFPT Γ-point phonons, permittivity and Born charges with their ground state (6 atoms, 300 k-points, further k-points of its own for the field's response): 24 s on 16 vCPUs (AMD EPYC).", "pydefect, finite-size charge corrections, 10 runs: 2 to 3 s each on 4 vCPUs (AMD EPYC), summing to 23 s.", "Its runs, timed or not, include those on the perfect crystal, and any on an element, but not those behind its hull of competing phases."]}}